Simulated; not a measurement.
{"formula": "AgMg2SnSe4", "space_group": "I-42m", "property": "plasma frequency and Fermi velocity", "method": {"name": "r²SCAN+rVV10", "program": "The DFT code and BoltzTraP2 26.3.1", "known_error": "In our tests on 28 metals, its plasma frequencies missed the measured ones by 13% in the median and were mostly too high, most of all in the magnets Fe and FeSn, at 1.7 and 2.6 times the measured."}, "notes": ["BoltzTraP2 interpolated the bands from 288 irreducible k-points. The sums over the Fermi surface are at 300 K, without spin–orbit coupling. The plasma frequency is Drude's, unscreened. All electrons are taken to have one mean free path λ, which isn't calculated. Correlations that make electrons heavier are left out.", "These are the figures of the magnetic order that is given, and can change much with that order."], "caution": "The crystal's structure or ground state is in some doubt; see the notes after the results.", "values": {"plasma_frequency_eV": 1.17, "rms_fermi_velocity_1e5_m_per_s": 2.18, "resistivity_times_mean_free_path_1e-16_ohm_m2": 86.2, "lowest_plasma_frequency_eV": 0.82, "highest_plasma_frequency_eV": 1.31, "resistivity_times_mean_free_path_along_best_axis_1e-16_ohm_m2": 70.0, "resistivity_times_mean_free_path_along_worst_axis_1e-16_ohm_m2": 160, "spin_polarisation_of_current_percent": -27}, "structure": {"cell": {"a": 6.078, "c": 12.046}, "sites": [["Ag", "2a", 0, 0, 0], ["Mg", "4d", 0, 0.5, 0.25], ["Sn", "2b", 0, 0, 0.5], ["Se", "8i", 0.2448, 0.2448, 0.1322]], "relaxed_in": "r²SCAN+rVV10", "starting_structure": "a calculated one from the Alexandria database"}, "ground_state": {"method": "r²SCAN+rVV10", "program": "dft", "energy_above_hull_meV_per_atom": 132, "magnetic_order": "ferromagnetic", "kind_of_order_is_decided_in_this_method": false}, "notes_on_the_results": {"notes": ["The plasma frequency is 1.31 eV in the ab plane and 0.82 along c, with a root mean square of 1.17.", "The resistivity times λ is 70.0 × 10⁻¹⁶ Ω m² in the ab plane and 160 along c, with a harmonic mean of 86.2.", "The mean plasma frequency is 0.71 eV for the majority spin and 0.93 eV for the minority spin, which add in squares. In these sums the two spins have 0.19 and 0.12 states per eV and atom, with root-mean-square velocities of 1.67 and 2.80 × 10⁵ m/s. With one relaxation time, the current's spin polarisation is 27%, in favour of the minority spin.", "The remaining notes are on the crystal's structure and ground state.", "The magnetic order is undecided, since the lowest states are too close to rank with confidence. DFT often gives a metal weak moments that the real one lacks, so this one's may not be real."]}, "run_times": {"this_property": ["r²SCAN+rVV10 single point with band energies, 5 runs (8 atoms, 392 k-points, spin-polarised): from 20 s (bands at 46 k-points) to 54 s (bands at 320 k-points) on 16 vCPUs (AMD EPYC), summing to 3.0 min.", "BoltzTraP2, band interpolation and Boltzmann transport, 3 runs (8 atoms, 2 bands): from 2 s (46 irreducible k-points) to 3 s (288 irreducible k-points) on 4 vCPUs (AMD EPYC), summing to 7 s.", "Together these used 48 vCPU-minutes."]}}